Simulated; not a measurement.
{"formula": "C13HF9N2", "space_group": "P-1", "property": "spin–orbit splittings at the band edges", "method": {"name": "r²SCAN with spin–orbit coupling", "program": "dft", "known_error": "In our tests on 11 semiconductors with no atom heavier than tellurium, r²SCAN's split-off energies were typically 5% under the measured ones (in Carrier and Wei, arXiv:cond-mat/0403409), while its gaps are usually too narrow, and its spin splittings have had only one test against measurement (Sakano et al., arXiv:1205.3005)."}, "notes": ["The bands, and so the gap, were made self-consistent with spin–orbit coupling, with no atom moved.", "The crystal has an inversion, which with time reversal keeps every level twofold, so no band's spins are split.", "Coordinates of k are in the reciprocal axes of the conventional cell.", "The remaining notes are on the crystal's structure and ground state.", "In a crystal of molecules, the gap in r²SCAN+rVV10 was typically 35 to 45% narrower than by G₀W₀ in our tests."], "structure": {"cell": {"a": 3.602, "b": 12.265, "c": 13.661, "alpha": 68.08, "beta": 82.4, "gamma": 89.61}, "sites": [["C", "2i", 0.0125, 0.1197, 0.206], ["C", "2i", 0.0243, 0.8893, 0.2639], ["C", "2i", 0.0227, 0.137, 0.3012], ["C", "2i", 0.0304, 0.3567, 0.6566], ["C", "2i", 0.0724, 0.7581, 0.6876], ["C", "2i", 0.0865, 0.7836, 0.8792], ["C", "2i", 0.1108, 0.0092, 0.1938], ["C", "2i", 0.1622, 0.7011, 0.2432], ["C", "2i", 0.1816, 0.6656, 0.7729], ["C", "2i", 0.1761, 0.1724, 0.635], ["C", "2i", 0.186, 0.6786, 0.8694], ["C", "2i", 0.1864, 0.8236, 0.2044], ["C", "2i", 0.2009, 0.2936, 0.5965], ["H", "2i", 0.4824, 0.8905, 0.0433], ["N", "2i", 0.3037, 0.0131, 0.1026], ["N", "2i", 0.351, 0.9021, 0.1096], ["F", "2i", 0.0486, 0.7449, 0.5966], ["F", "2i", 0.0641, 0.4732, 0.615], ["F", "2i", 0.0975, 0.7897, 0.9745], ["F", "2i", 0.1429, 0.0534, 0.3835], ["F", "2i", 0.2816, 0.5659, 0.7626], ["F", "2i", 0.2933, 0.5913, 0.9514], ["F", "2i", 0.3232, 0.6424, 0.1853], ["F", "2i", 0.3547, 0.1174, 0.5765], ["F", "2i", 0.3984, 0.3544, 0.5024]], "relaxed_in": "r²SCAN+rVV10", "starting_structure": "a measured one from the Crystallography Open Database"}, "values": {"r²SCAN_gap_without_the_coupling_eV": 3.22, "r²SCAN_gap_with_the_coupling_eV": 3.22, "valence_top_at": "near k = (0.33, 0.17, 0.17)", "conduction_bottom_at": "zone-boundary point k = (0.5, −0.5, 0)", "valence_spin_splitting_meV": 0, "valence_spin_splitting_coefficient_α_eV_Å": 0, "conduction_spin_splitting_meV": 0, "conduction_spin_splitting_coefficient_α_eV_Å": 0}, "ground_state": {"method": "r²SCAN+rVV10", "program": "dft", "energy_above_hull_meV_per_atom": 326, "magnetic_order": "none"}, "notes_on_the_results": {"notes": ["Without the coupling, neither edge is a threefold level that lies clear of the other bands, so no split-off energy is given.", "The remaining notes are on the crystal's structure and ground state.", "Its volume ends 7% smaller than in the measured structure from which it began. The calculation leaves out thermal and zero-point expansion."]}, "run_times": {"this_property": ["r²SCAN single point, 2 runs (50 atoms): 21 s (24 k-points) and 51 s (84 k-points) on 16 vCPUs (Intel Xeon).", "r²SCAN single point with band energies, 2 runs (50 atoms, 24 k-points): 48 s (bands at 74 k-points) and 67 s (bands at 105 k-points) on 16 vCPUs (Intel Xeon).", "r²SCAN+SOC single point with band energies (50 atoms, 24 k-points, with a search for the band edges over many further k-points): 75 s on 16 vCPUs (Intel Xeon).", "Together these used 70 vCPU-minutes."]}}